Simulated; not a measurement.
{"formula": "Bi2MgTiO6", "space_group": "P1", "property": "dielectric response", "method": {"name": "r²SCAN perturbation theory, at 0 K", "program": "dft", "known_error": "In our tests of r²SCAN on salts of Pb or Bi, without spin–orbit coupling, the static permittivity was typically 17% from the measured one and up to 68% (12 crystals), and no electronic permittivity under 10 was compared with a measurement."}, "notes": ["r²SCAN can greatly overstate the polar distortion of a salt of Pb or Bi, and the frequencies and the static permittivity may then be well off.", "The indices and the reflectance, at normal incidence, hold well below the gap and above the vibrations, and the polarisability is by Clausius and Mossotti's relation. A single permittivity is a mean over directions, and the single index and the reflectance follow from the mean electronic permittivity. The principal indices are listed lowest first, and the birefringence is their spread.", "Tensors have x along a and y in the plane of a and b, and a Born tensor is that of the atom at its site's listed position, with a row for each direction of the field. An element's sites are numbered in the structure's order.", "The listed frequencies are harmonic, at Γ and transverse, with each degenerate set given once. Stability away from Γ wasn't calculated.", "The static permittivity is for a cell that keeps its shape, so it leaves out any part from a piezoelectric strain.", "The remaining notes are on the crystal's structure and ground state.", "With spin–orbit coupling a gap in r²SCAN is usually too narrow, so it needn't be nearer the real one than the gap without."], "values": {"static_permittivity": 36.2, "electronic_permittivity": 4.96, "ionic_permittivity": 31.2, "refractive_index": 2.23, "principal_refractive_indices": [2.139, 2.24, 2.301], "birefringence": 0.162, "reflectance_below_the_gap": 0.145, "electronic_polarisability_Å3_per_formula_unit": 18.6, "static_permittivity_tensor": [[51.2, -19.2, 11.0], [-19.2, 42.1, -1.8], [11.0, -1.8, 15.3]], "electronic_permittivity_tensor": [[5.14, -0.13, 0.16], [-0.13, 5.12, -0.03], [0.16, -0.03, 4.62]], "born_charges_e": [{"site": "Bi1", "mean": 4.28, "tensor": [[4.15, -0.59, 0.08], [-0.39, 5.51, 0.48], [0.3, 0.35, 3.18]]}, {"site": "Bi2", "mean": 4.1, "tensor": [[5.4, -0.01, 0.19], [-0.31, 3.83, -0.66], [0.06, -0.66, 3.08]]}, {"site": "Mg", "mean": 2.35, "tensor": [[2.35, 0.06, 0.17], [0.02, 2.32, 0.22], [0.17, 0.22, 2.39]]}, {"site": "Ti", "mean": 4.19, "tensor": [[3.86, -0.08, 0.2], [0.09, 3.97, -0.24], [0.11, 0.04, 4.74]]}, {"site": "O1", "mean": -2.32, "tensor": [[-2.58, 0.26, 0.03], [0.14, -2.53, 0.1], [0.14, 0.19, -1.85]]}, {"site": "O2", "mean": -2.42, "tensor": [[-2.77, 0.11, 0.58], [-0.22, -2.7, 0.09], [0.66, -0.16, -1.79]]}, {"site": "O3", "mean": -2.41, "tensor": [[-2.69, 0.6, -0.16], [0.59, -2.6, -0.19], [-0.29, -0.31, -1.94]]}, {"site": "O4", "mean": -2.48, "tensor": [[-2.75, -0.01, -0.15], [0.28, -2.86, 0.64], [-0.23, 0.55, -1.83]]}, {"site": "O5", "mean": -2.62, "tensor": [[-2.91, -0.24, -0.54], [-0.16, -3.14, -0.78], [-0.5, -0.68, -1.79]]}, {"site": "O6", "mean": -2.68, "tensor": [[-2.06, -0.09, -0.41], [-0.04, -1.79, 0.34], [-0.43, 0.46, -4.18]]}], "infrared_active_frequencies_cm-1": [56, 67, 76, 93, 126, 146, 188, 216, 225, 248, 296, 311, 316, 332, 342, 364, 383, 403, 427, 446, 491, 532, 550, 596, 614, 658, 766], "permittivity_that_each_adds": [1.73, 12.9, 3.39, 0.78, 4.27, 1.95, 0.13, 0.03, 0.32, 0.01, 0.48, 0.63, 0.9, 0.37, 0.76, 0.23, 0.18, 0.15, 0.4, 0.3, 0.35, 0.09, 0.22, 0.15, 0.08, 0.37, 0.05], "other_optical_frequencies_cm-1": [], "highest_polar_longitudinal_frequency_cm-1": 800}, "structure": {"cell": {"a": 5.42, "b": 5.426, "c": 5.935, "alpha": 62.75, "beta": 64.53, "gamma": 88.65}, "sites": [["Bi", "1a", 0, 0, 0], ["Bi", "1a", 0.4697, 0.5579, -0.0047], ["Mg", "1a", 0.3232, 0.8434, 0.4232], ["Ti", "1a", 0.8179, 0.3208, 0.409], ["O", "1a", 0.1292, 0.644, 0.3057], ["O", "1a", 0.144, 0.1694, 0.2811], ["O", "1a", 0.1557, 0.6868, 0.8373], ["O", "1a", 0.6428, 0.646, 0.3012], ["O", "1a", 0.6451, 0.1497, 0.2929], ["O", "1a", 0.6525, 0.1139, 0.7907]], "relaxed_in": "r²SCAN", "starting_structure": "a calculated one from the Alexandria database"}, "ground_state": {"method": "r²SCAN", "program": "dft", "energy_above_hull_meV_per_atom": 25, "magnetic_order": "none"}, "notes_on_the_results": {"notes": ["Of the 31.2 that the ions add to the mean permittivity, 12.9 comes from the vibration at 67 cm⁻¹ (kinetic energy 46% Bi, 42% O and 10% Ti), 4.27 from that at 126 cm⁻¹ (42% Bi, 37% O and 16% Ti) and 3.39 from that at 76 cm⁻¹ (51% O and 41% Bi). The lowest vibration that adds 0.1 or more is at 56 cm⁻¹ (85% Bi and 15% O), and adds 1.73. The polar vibrations' mean frequency, weighted by what each adds and taken over inverse squares, is 83 cm⁻¹.", "The lowest optical vibration's kinetic energy is 85% Bi and 15% O, and the highest one's 93% O.", "The remaining notes are on the crystal's structure and ground state.", "Another structure of this formula, one from the Materials Project in space group R3, lies 11 meV per atom below the crystal.", "Without spin–orbit coupling, a wide gap in r²SCAN of an oxide of Bi is typically within about 10% of the measured edge of absorption."]}, "run_times": {"this_property": ["r²SCAN DFPT Γ-point phonons, permittivity and Born charges with their ground state (10 atoms, 72 k-points, further k-points of its own for the field's response): 56 s on 16 vCPUs (Intel Xeon).", "r²SCAN DFPT Γ-point phonons with their ground state (10 atoms, 294 k-points): 2.2 min on 16 vCPUs (Intel Xeon).", "Together these used 51 vCPU-minutes."]}}